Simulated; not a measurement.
{"formula": "VO(PO4)", "space_group": "C2/c", "property": "large polarons", "method": {"name": "r²SCAN, by Fröhlich's model and Feynman's solution of it, from the band masses, the Born charges and the vibrations at Γ", "program": "dft", "known_error": "In our tests on six simple semiconductors and halides, the electrons' coupling lay within 20% of the value that follows from measurements in five (listed by Devreese, arXiv:cond-mat/0004497) and was half of it in CuCl (whose measured phonon we took from memory), and holes, edges of d or f bands and compounds of Pb, Bi or Po weren't tested."}, "notes": ["Masses are in electron masses, at the polar phonons' energy from each band edge, and α is the Fröhlich coupling. The model leaves out short-range forces, which can trap a carrier whatever its α.", "Here k is in the reciprocal vectors of the cell that is given.", "The remaining notes are on the crystal's structure and ground state.", "The gap in r²SCAN is typically 20 to 30% too narrow, by our tests."], "caution": "Some of these results are doubtful; see the notes after them.", "values": {"electron_frohlich_coupling": null, "electron_polaron_binding_meV": null, "electron_polaron_mass_m_e": null, "hole_frohlich_coupling": null, "hole_polaron_binding_meV": null, "hole_polaron_mass_m_e": null, "mean_longitudinal_polar_phonon_meV": null}, "structure": {"cell": {"a": 7.15, "b": 7.192, "c": 6.976, "beta": 118.98}, "sites": [["V", "4a", 0, 0, 0], ["P", "4e", 0, 0.376, 0.25], ["O", "4e", 0, 0.9404, 0.25], ["O", "8f", -0.0004, 0.2517, 0.0697], ["O", "8f", 0.1964, 0.5009, 0.3483]], "relaxed_in": "r²SCAN", "starting_structure": "a calculated one from the Materials Project"}, "ground_state": {"method": "r²SCAN", "program": "dft", "energy_above_hull_meV_per_atom": 74, "magnetic_order": "none"}, "notes_on_the_results": {"notes": ["A vibration at Γ is imaginary, at 588i cm⁻¹, so the crystal would distort. That vibration's kinetic energy is 51% V and 48% O.", "ε∞ is 6.96. What follows is for the undistorted crystal, and leaves out any vibration that stays imaginary with the long wave's own field. By the others, 1/ε∞ − 1/ε₀, as a mean over directions, is 0.162. The longitudinal polar modes that screen most lie between 46 and 144 meV. One mean stands for them only roughly. Of all this, only ε∞ counts as a value.", "Electrons, at the zone-boundary point k = (0.5, 0.5, 0): the conductivity mass is 1.1, and α uses ⟨√m⟩² = 1.3. Summed over the polar modes, α is 2.39, and with a mean phonon of 83 meV the length √(ħ/2mω) is 5.9 Å. That is only a few atomic spacings, so the model's values are rough, and the carrier may well trap itself and hop. The polaron is bound by 205 meV, and its mass is 2.0. With the band's anisotropy, the coupling is taken to add to the polaron's mass as α = 2.98 would in a round band. By direction and band, the masses run from about 0.57 to 4.8 or more, so one mass stands for them only roughly. Another valley at Γ, 0.10 eV further from the gap, is left out. None of these numbers for the electrons counts as a value, since the crystal would distort.", "Holes, at a point near k = (0.36, 0, 0.25): the conductivity mass is 3.0, and α uses ⟨√m⟩² = 4.0. Summed over the polar modes, α is 4.30, and with a mean phonon of 82 meV the length √(ħ/2mω) is 3.4 Å. The polaron is bound by 374 meV, and its mass is 25. With the band's anisotropy, the coupling is taken to add to the polaron's mass as α = 6.28 would in a round band. By direction and band, the masses run from about 1.2 to 21 or more, so one mass stands for them only roughly. The polaron's mass is unsure, since at so strong a coupling it rises steeply with any error in α, and the carrier may trap itself. None of these numbers for the holes counts as a value, since the crystal would distort.", "With so narrow a calculated gap, ε∞ and a light band's mass can be far off, and the polarons' values with them.", "The remaining notes are on the crystal's structure and ground state.", "The crystal lies 74 meV per atom above another structure of this formula, a measured one (COD 1526138) in space group Pnma."]}, "run_times": {"this_property": ["r²SCAN DFPT Γ-point phonons, permittivity and Born charges with their ground state (14 atoms, 128 k-points, further k-points of its own for the field's response): 55 s on 16 vCPUs (Intel Xeon).", "r²SCAN single point with band energies, 2 runs (14 atoms, 64 k-points): 7 s (bands at 197 k-points) and 14 s (bands at 189 k-points) on 16 vCPUs.", "r²SCAN single point with band energies, 5 runs (14 atoms, 64 k-points): from 7 s (bands at 1 k-point) to 10 s (bands at 17 k-points) on 4 vCPUs (Intel Xeon), summing to 45 s.", "Together these used 23 vCPU-minutes."]}}